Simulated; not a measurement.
{"formula": "PtAgB", "space_group": "R-3m", "property": "surface energy and work function", "of": {"face": "(0 0 0 1)", "termination": "Ag, with Pt at 2.24 Å beneath it as cut"}, "method": {"name": "r²SCAN on a slab", "program": "dft", "known_error": "In our r²SCAN tests, work functions were 0.2 eV too low on average and up to 0.7 (37 faces of 16 crystals), and five elements' mean surface energies within 21% of measurement; compounds' are untested."}, "notes": ["The surface stress is rough: in our test on one face of a metal, it went from 0.8 to 1.9 N/m with the mesh and the thickness.", "The cut breaks 36.1 Ag–Ag (2.88 Å) bonds per nm², for the two new faces together.", "The slab is bare and stoichiometric. A learned potential (PET-OMat) chose its cut and starting positions, from which r²SCAN relaxed it. A reconstruction may have been missed, and no other thickness was tried.", "The values leave out spin–orbit coupling."], "values": {"surface_energy_J_per_m2": 0.8, "work_function_eV": 3.6, "tensile_surface_stress_averaged_over_directions_N_per_m": 0.1, "outer_atoms_move_out_from_slab_middle_A": {"Ag": -0.03}}, "structure": {"cell": {"a": 3.096, "c": 29.99}, "sites": [["Pt", "6c", 0, 0, 0.1123], ["Ag", "6c", 0, 0, 0.3709], ["B", "6c", 0, 0, 0.1837]], "relaxed_in": "r²SCAN", "starting_structure": "a calculated one from the Alexandria database", "slab": {"atoms": 12, "thickness_A": 20.0, "surface_cell": {"a": 3.1, "b": 3.1, "gamma": 120.0}}}, "ground_state": {"method": "r²SCAN", "program": "dft", "energy_above_hull_meV_per_atom": 31, "magnetic_order": "none"}, "run_times": {"this_property": ["The learned potential PET-OMat, first guess at the structure, which DFT may not use (6 atoms): 8 s on 4 vCPUs (AMD EPYC).", "The learned potential PET-OMat, screening and relaxations of candidate slabs, 3 runs (at most 112 atoms): from 65 s (1 face) to 5.0 min (12 faces) on 16 vCPUs (AMD EPYC), summing to 7.5 min.", "r²SCAN relaxation in a fixed cell, 3 runs (cell with vacuum): from 9 s (12 atoms, 144 k-points, 5 steps) to 85 s (30 atoms, 48 k-points, 6 steps) on 16 vCPUs, summing to 2.2 min.", "r²SCAN single point, 4 runs: from 21 s (12 atoms, 324 k-points, cell with vacuum) to 2.5 min (6 atoms, 2,700 k-points) on 4 vCPUs (Intel Xeon), summing to 5.3 min.", "r²SCAN single point, 2 runs (30 atoms, 108 k-points, cell with vacuum): 36 to 41 s each on 16 vCPUs (AMD EPYC).", "Together these used 3.3 vCPU-hours.", "These runs were for 3 cuts of its faces together."]}}